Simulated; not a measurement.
{"formula": "BaHg4", "space_group": "I4/mmm", "property": "Bader charges", "method": {"name": "r²SCAN, with Bader's analysis of the density", "program": "our DFT code", "known_error": "In our tests on over 100 crystals, our DFT code's and VASP's mean charges of an element differed by 0.01 e in the median, and by about 0.3 e at most, in perchlorates, where our DFT code's match a calculation with all the electrons."}, "notes": ["A Bader charge is not an oxidation state: in a salt it's usually smaller, and in an alloy it also counts how the atoms share the space.", "Our own script averages the atoms' charges, and gives any maximum of the density on a bond between two like atoms of a non-metal or metalloid to those atoms.", "Electrons between the atoms, as in an electride, count as an atom's unless the density has a maximum there.", "The values leave out spin–orbit coupling."], "values": {"mean_charges_e": {"Ba": 1.35, "Hg": -0.34}, "mean_basin_volumes_Å3": {"Ba": 27.6, "Hg": 29.0}}, "structure": {"cell": {"a": 7.18, "c": 5.575}, "sites": [["Ba", "2a", 0, 0, 0], ["Hg", "8j", 0.2002, 0.5, 0]], "relaxed_in": "r²SCAN", "starting_structure": "a calculated one from the Alexandria database"}, "ground_state": {"method": "r²SCAN", "program": "our DFT code", "energy_above_hull_meV_per_atom": 0, "magnetic_order": "none"}, "notes_on_the_results": {"notes": ["The remaining notes are on the crystal's structure and ground state.", "The crystal's relaxation began in space group I4/m with 5 atoms in the primitive cell, and ended within 0.03 Å of the higher symmetry of space group I4/mmm."]}, "run_times": {"this_property": ["Our DFT code, r²SCAN single point with Bader charges (5 atoms, 640 k-points): 16 s on 4 vCPUs (Intel Xeon)."]}}